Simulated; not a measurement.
{"formula": "La2Ni4Sn3Sb", "space_group": "P-4m2", "property": "plasma frequency and Fermi velocity", "method": {"name": "r²SCAN", "program": "The DFT code and BoltzTraP2 26.3.1", "known_error": "In our tests on 28 metals, its plasma frequencies missed the measured ones by 13% in the median and were mostly too high, most of all in the magnets Fe and FeSn, at 1.7 and 2.6 times the measured."}, "notes": ["BoltzTraP2 interpolated the bands from 252 irreducible k-points. The sums over the Fermi surface are at 300 K, without spin–orbit coupling. The plasma frequency is Drude's, unscreened. All electrons are taken to have one mean free path λ, which isn't calculated. Correlations that make electrons heavier are left out."], "values": {"plasma_frequency_eV": 3.98, "rms_fermi_velocity_1e5_m_per_s": 4.68, "resistivity_times_mean_free_path_1e-16_ohm_m2": 15.0, "lowest_plasma_frequency_eV": 3.08, "highest_plasma_frequency_eV": 4.37, "resistivity_times_mean_free_path_along_best_axis_1e-16_ohm_m2": 12.5, "resistivity_times_mean_free_path_along_worst_axis_1e-16_ohm_m2": 25.2}, "structure": {"cell": {"a": 4.495, "c": 10.065}, "sites": [["La", "2g", 0, 0.5, 0.2401], ["Ni", "1a", 0, 0, 0], ["Ni", "1b", 0.5, 0.5, 0], ["Ni", "2g", 0, 0.5, 0.6223], ["Sn", "1c", 0.5, 0.5, 0.5], ["Sn", "2g", 0, 0.5, 0.8766], ["Sb", "1d", 0, 0, 0.5]], "relaxed_in": "r²SCAN", "starting_structure": "a calculated one from the Alexandria database"}, "ground_state": {"method": "r²SCAN", "program": "dft", "energy_above_hull_meV_per_atom": 55, "magnetic_order": "none"}, "notes_on_the_results": {"notes": ["The plasma frequency is 4.37 eV in the ab plane and 3.08 along c, with a root mean square of 3.98. On their own k-mesh, these sums have 0.56 states per eV and atom at the Fermi level.", "The resistivity times λ is 12.5 × 10⁻¹⁶ Ω m² in the ab plane and 25.2 along c, with a harmonic mean of 15.0."]}, "run_times": {"this_property": ["r²SCAN single point with band energies (10 atoms, 216 k-points, bands at 50 k-points): 31 s on 4 vCPUs (AMD EPYC).", "r²SCAN single point with band energies, 4 runs (10 atoms, 216 k-points): from 12 s (bands at 115 k-points) to 36 s (bands at 320 k-points) on 16 vCPUs (AMD EPYC), summing to 1.7 min.", "BoltzTraP2, band interpolation and Boltzmann transport, 3 runs (10 atoms, 7 bands): from 3 s (50 irreducible k-points) to 4 s (252 irreducible k-points) on 4 vCPUs (AMD EPYC), summing to 10 s.", "Together these used 30 vCPU-minutes."]}}